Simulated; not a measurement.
{"formula": "Rb2CaYbBi2", "space_group": "P-4m2", "property": "refractive index and optical absorption", "method": {"name": "r²SCAN with spin–orbit coupling, by independent particles, with the shift that would give HSE06's gap without the coupling, and without excitons, local fields or phonons", "program": "dft"}, "notes": ["Optical spectrum by independent particles, in the DFT code with r²SCAN and spin–orbit coupling, on the structure that r²SCAN+rVV10 relaxed, without excitons, local fields or phonons. Each transition is smeared by 0.1 eV, which limits how well an onset is placed.", "The remaining notes are on the crystal's structure and ground state.", "r²SCAN binds trivalent Yb too weakly, by about 0.6 eV for each Yb atom beyond its usual error, and divalent YbCl₂ by 0.4, in our tests against measurement.", "r²SCAN puts ytterbium's filled 4f states too high, so the real gap may be much wider than r²SCAN's.", "With spin–orbit coupling a gap in r²SCAN+rVV10 is usually too narrow, so it needn't be nearer the real one than the gap without."], "caution": "Some of these results are doubtful; see the notes after them.", "values": {"refractive_index_at_589_nm": null, "onset_of_direct_absorption_at_1_per_μm_eV": null}, "structure": {"cell": {"a": 5.388, "c": 8.619}, "sites": [["Rb", "2g", 0, 0.5, 0.3636], ["Ca", "1a", 0, 0, 0], ["Yb", "1b", 0.5, 0.5, 0], ["Bi", "2g", 0, 0.5, 0.799]], "relaxed_in": "r²SCAN+rVV10", "starting_structure": "a calculated one from the Open Quantum Materials Database"}, "ground_state": {"method": "r²SCAN+rVV10", "program": "dft", "energy_above_hull_meV_per_atom": 1, "magnetic_order": "none"}, "notes_on_the_results": {"notes": ["Since the unshifted direct gap with the coupling is so narrow, none of the figures in these notes is given as a value.", "Every transition is moved up by 1.26 eV, which without the coupling would make the least direct gap 1.42 eV, as in HSE06. The coupling narrows r²SCAN's least direct gap by 0.11 eV, to 0.04 eV, which the shift makes 1.30 eV. It narrows r²SCAN's band gap by 0.10 eV, and the same change turns the 1.30 eV in HSE06 into 1.20 eV.", "Averaged over polarisations, absorption reaches 1 per μm (10⁴ cm⁻¹) at 1.30 eV, which is 0.11 eV above the band gap of 1.20 eV, and 10 per μm at 1.40 eV. At 589 nm (2.10 eV) it is 10 per μm.", "Up to 8 eV, the mean ε₂, smoothed by 0.1 eV, has peaks of 11 at 1.6 eV and 10 at 4.7 eV.", "With the ions held, the mean permittivity is 7.79 in the static limit, for a long-wave index of 2.79 and a birefringence of 0.122. At 589 nm the mean refractive index is 2.09 (2.04 across c and 2.20 along c), with a birefringence of 0.160. That photon's energy lies above the direct gap, so the index there is the real part of a complex one, and can change fast with the wavelength. The mean index rises by 0.6232 from 656 to 486 nm, for an Abbe number of 1.8, which doesn't count, since the crystal absorbs at or near those wavelengths.", "Sunlight (AM1.5G) offers 40.1 mA/cm² above the band gap of 1.20 eV, of which a film 500 nm thick on a mirror, with no reflection at its front, absorbs 35.7 by direct transitions. With only the radiative loss of a perfect absorber with that gap, the film's efficiency would be 29.6%.", "Without the coupling, by the same functional and shift, absorption would reach 1 per μm at 1.54 eV, which is 0.24 eV above its band gap of 1.30 eV; at 589 nm the absorption would be 7.1 per μm and the index 2.55; the film's efficiency would be 26.5%.", "The shift exceeds the unshifted direct gap with the coupling, so the strength of the absorption near the edge is uncertain. With the coupling the unshifted direct gap is under 0.15 eV. In this sum one k-point at so narrow a gap stands for its whole cell of the mesh, or is missed, so the absorption near the edge and the permittivity can be out several times over. r²SCAN misplaces the f levels of Yb, so the transitions from or to them are unreliable.", "The remaining notes are on the crystal's structure and ground state.", "Spin–orbit coupling takes the ground state's density of states at the Fermi level from 0.00 to 2.65 per eV per atom."], "on_the_method": {"known_error": "Our tests don't cover a spectrum that fails its checks."}}, "run_times": {"this_property": ["r²SCAN single point, 2 runs (6 atoms): 9 s (36 k-points) and 22 s (150 k-points) on 4 vCPUs (Intel Xeon).", "r²SCAN single point with band energies, 2 runs (6 atoms, 96 k-points): 14 s (bands at 14 k-points) and 31 s (bands at 79 k-points) on 4 vCPUs (Intel Xeon).", "HSE06 single point with band energies (6 atoms, 64 k-points, bands at 2 k-points): 62 s on 16 vCPUs (Intel Xeon).", "r²SCAN+SOC single point with band energies (6 atoms, 64 k-points, with a search for the band edges over many further k-points): 32 s on 16 vCPUs (Intel Xeon).", "r²SCAN+SOC ground state and band symmetries (6 atoms, 144 k-points): 44 s on 16 vCPUs (Intel Xeon).", "r²SCAN+SOC single point with independent-particle optics (6 atoms, 108 k-points, 6,912-point k-mesh for the optics, 104 empty bands): 26 min on 32 vCPUs (Intel Xeon).", "r²SCAN single point with independent-particle optics (6 atoms, 108 k-points, 6,912-point k-mesh for the optics, 93 bands): 2.1 min on 16 vCPUs (Intel Xeon).", "r²SCAN single point with independent-particle optics (6 atoms, 128 k-points, 93 bands, k·p interpolation between the k-points): 98 s on 4 vCPUs (Intel Xeon).", "Together these used 15 vCPU-hours."]}}